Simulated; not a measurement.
{"formula": "Cs3Na3CdBr8", "space_group": "R-3m", "property": "Bader charges", "method": {"name": "r²SCAN+rVV10, with Bader's analysis of the density", "program": "our DFT code", "known_error": "In our tests on over 100 crystals, our DFT code's and VASP's mean charges of an element differed by 0.01 e in the median, and by about 0.3 e at most, in perchlorates, where our DFT code's match a calculation with all the electrons."}, "notes": ["Sites are numbered by element in the order of the structure's list, and are given only where an element's atoms differ by 0.05 e or more.", "A Bader charge is not an oxidation state: in a salt it's usually smaller, and in an alloy it also counts how the atoms share the space.", "Our own script averages the atoms' charges, and gives any maximum of the density on a bond between two like atoms of a non-metal or metalloid to those atoms.", "The remaining notes are on the crystal's structure and ground state.", "The gap of a halide in r²SCAN+rVV10 is typically 25 to 35% too narrow, by our tests."], "structure": {"cell": {"a": 8.658, "c": 24.654}, "sites": [["Cs", "9d", 0.5, 0, 0.5], ["Na", "9e", 0.5, 0, 0], ["Cd", "3a", 0, 0, 0], ["Br", "6c", 0, 0, 0.2681], ["Br", "18h", 0.1574, 0.8426, 0.0625]], "relaxed_in": "r²SCAN+rVV10", "starting_structure": "a calculated one from the Alexandria database"}, "values": {"mean_charges_e": {"Cs": 0.83, "Na": 0.88, "Cd": 1.1, "Br": -0.78}, "charges_of_unlike_sites_e": {"Br1": -0.85, "Br2": -0.76}, "mean_basin_volumes_Å3": {"Cs": 38.1, "Na": 9.9, "Cd": 17.5, "Br": 42.1}}, "ground_state": {"method": "r²SCAN+rVV10", "program": "our DFT code", "energy_above_hull_meV_per_atom": 63, "magnetic_order": "none"}, "notes_on_the_results": {"notes": ["The basins leave out 6% of the cell, where the density is under 0.001 electrons per bohr³."]}, "run_times": {"this_property": ["Our DFT code, r²SCAN+rVV10 single point with Bader charges (15 atoms, 108 k-points): 13 s on 16 vCPUs (Intel Xeon)."]}}